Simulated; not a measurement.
{"formula": "InSb(P2O7)2", "space_group": "Pna2_1", "property": "orbital make-up of the electronic states", "method": {"name": "r²SCAN, with Löwdin's projections of the states", "program": "our DFT code", "known_error": "In our tests on 61 crystals, our DFT code and VASP agreed within 0.05 eV on a centre and 1 point on a share nine times in ten, but another choice of orbitals often changes a share by 10 to 60% of itself, and typically moves a centre by 0.1 eV, or by 0.3 for an early metal's d and 0.7 for a metal's p."}, "notes": ["Our DFT code projects the states on free atoms' orbitals, made orthogonal by Löwdin's method, and our own script averages over energy, so counts and shares are approximate.", "A shell's centre is the mean energy of the middle 80% of its filled states, over all its element's atoms, and its marks are the means around their 10% and 90% points. Its count includes its share of the bonds, so a formally empty shell has one too.", "What a shell has below the lowest energy that is counted, as in the 2s bands of N, O and F, is left out, so its count can be short.", "Energies are from the valence-band top, and states are counted down to −12 eV, or −17 for In 5s and Sb 5s. A shell may have gaps between its marks, so its centre is a mean and needn't be a level. Weight in a distant band can pull a mark far out, and the centre too.", "The shares of the highest filled and the lowest empty state are means over any states that are degenerate with them. Those within 0.3 eV can differ, since a flatter band nearby can outweigh that state.", "The rest of the states lies in shells that aren't named, such as most elements' outer s, or in no orbital, as between the atoms.", "These states are calculated without spin–orbit coupling, which would split In 5p and Sb 5p.", "The remaining notes are on the crystal's structure and ground state.", "The gap in r²SCAN is typically 20 to 30% too narrow, by our tests."], "structure": {"cell": {"a": 7.955, "b": 16.154, "c": 7.999}, "sites": [["In", "4a", 0.0167, 0.1261, -0.0008], ["Sb", "4a", 0.0191, 0.3773, 0.5012], ["P", "4a", 0.0885, 0.5672, 0.6245], ["P", "4a", 0.0962, 0.8136, 0.897], ["P", "4a", 0.1064, 0.3294, 0.8858], ["P", "4a", 0.1252, 0.0753, 0.5965], ["O", "4a", 0.0053, 0.3216, 0.7183], ["O", "4a", 0.0206, 0.4101, 0.9675], ["O", "4a", 0.0194, 0.0042, 0.5418], ["O", "4a", 0.0346, 0.4244, 0.2741], ["O", "4a", 0.0547, 0.1586, 0.5108], ["O", "4a", 0.068, 0.2559, 0.9926], ["O", "4a", 0.0742, 0.7194, 0.8857], ["O", "4a", 0.1006, 0.855, 0.7317], ["O", "4a", 0.1279, 0.4746, 0.5991], ["O", "4a", 0.1428, 0.094, 0.7788], ["O", "4a", 0.1972, 0.567, 0.0174], ["O", "4a", 0.2126, 0.8519, 0.3611], ["O", "4a", 0.2433, 0.3297, 0.496], ["O", "4a", 0.2461, 0.6163, 0.637]], "relaxed_in": "r²SCAN", "starting_structure": "a calculated one from the Materials Project"}, "values": {"filled_shells": {"In 5s": {"electrons_per_atom": 0.5, "centre_eV": -6.5, "lower_mark_eV": -8.0, "upper_mark_eV": -3.1}, "In 5p": {"electrons_per_atom": 0.7, "centre_eV": -4.61, "lower_mark_eV": -6.6, "upper_mark_eV": -1.7}, "Sb 5s": {"electrons_per_atom": 0.7, "centre_eV": -10.35, "lower_mark_eV": -11.4, "upper_mark_eV": -4.9}, "Sb 5p": {"electrons_per_atom": 1.1, "centre_eV": -6.94, "lower_mark_eV": -9.0, "upper_mark_eV": -3.0}, "P 3p": {"electrons_per_atom": 1.1, "centre_eV": -5.44, "lower_mark_eV": -9.4, "upper_mark_eV": -2.1}, "O 2p": {"electrons_per_atom": 5.0, "centre_eV": -2.87, "lower_mark_eV": -7.4, "upper_mark_eV": -0.5}}, "shares_within_0.3_eV_of_the_valence_band_top_percent": {"O 2p": 97, "P 3p": 1, "the rest": 2}, "shares_within_0.3_eV_of_the_conduction_band_bottom_percent": {"Sb 5s": 41, "O 2p": 28, "P 3p": 3, "In 5s": 2, "the rest": 25}, "shares_of_the_highest_filled_state_percent": {"O 2p": 97, "P 3p": 1, "the rest": 2}, "shares_of_the_lowest_empty_state_percent": {"Sb 5s": 39, "O 2p": 26, "In 5s": 4, "P 3p": 2, "the rest": 29}}, "ground_state": {"method": "r²SCAN", "program": "our DFT code", "energy_above_hull_meV_per_atom": 0, "magnetic_order": "none"}, "run_times": {"this_property": ["Our DFT code, r²SCAN single point with density of states (80 atoms, 48 k-points, 196-point k-mesh for the density of states): 9.0 min on 16 vCPUs (AMD EPYC)."]}}